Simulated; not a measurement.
{"property": "adsorption energy", "adsorbate": "CF4", "adsorbate_name": "carbon tetrafluoride", "adsorbate_formula": "CF4", "surface": "Ir(111), with a quarter layer of O in fcc hollows (2×2)", "series": ["Adsorption of the fluoromethanes on Ir(111), with a quarter layer of O in fcc hollows (2×2), changing the number of F", "Adsorption of the fluorocarbons on Ir(111), with a quarter layer of O in fcc hollows (2×2), changing the carbon frame", "Adsorption of CFx on Ir(111), with a quarter layer of O in fcc hollows (2×2), changing the number of F", "Adsorption of compounds of C on Ir(111), with a quarter layer of O in fcc hollows (2×2), changing the ligands", "Adsorption of the compounds MF4 on Ir(111), with a quarter layer of O in fcc hollows (2×2), changing the central atom M", "Adsorption of CF4 on metals with adsorbed O, changing the metal, with its usual cover of O"], "definition": "The energy of the slab with one adsorbate, less those of the relaxed clean slab and the free adsorbate, so that a negative one means binding. It has no zero-point, thermal or spin–orbit term.", "method": "Plane-wave PAW DFT, with a dipole correction and Gaussian smearing of 0.2 eV, extrapolated to none. r²SCAN+rVV10 relaxed the slabs at a cutoff of 570 eV with a shifted 2×2 mesh, and their energies are single points with a shifted 3×3 mesh. rev-vdW-DF2 and vdW-DF2 each relaxed the lowest structure and its references again, with no search of its own (so a looser form may be lower in it) and with the slab scaled to its own lattice, at 510 eV (570 for vdW-DF2). The free adsorbate is in a box, at Γ with 0.01 eV of smearing. The DFT code's cutoffs are the middle of a smooth edge, and its single points have its search for lower electronic states. The slab's runs have no spin.", "slab": "The slab was cut from the bulk crystal, with 4 atomic layers. The lowest 2 are held at the bulk's places. Its cell has 64 Ir and 4 O, and one adsorbate on one side, which is 0.98 per nm².", "search": "The learned potential PET-MAD with D3 and another learned potential proposed poses from 208 starts and 48 further moves. DFT took a few steps in 10 trials, and went on to relax 4. The search was for the whole molecule, and didn't look for its reactions, whose products may lie much lower. Starts were put in contact, so a barrier may lie between the gas and a structure here.", "known_errors": "This sort of face wasn't checked against measurements. On others r²SCAN+rVV10 mostly bound small adsorbates too strongly, with mean errors of 23% for atoms, radicals and CO on bare metals, 31% for other molecules there and 41% on bare conducting compounds. Against the RPA on its own structures, on Cu, Ru, Mo and TiN, r²SCAN+rVV10 bound molecules more strongly by 0.42 eV on average (44%, in 38 cases), and atoms and radicals by 0.45 eV (12%, in 17). rev-vdW-DF2 did so by 21% and 13%. In 70 random cases, two searches that were at least as thorough as this one differed by over 0.05 eV in five (by up to 1.2 eV, or about 50%), and in a sixth only one of them found a minimum with the molecule whole. So a lower structure is missed in a few per cent or more. In 25 cases, 1.3 to 2 times the area moved the energy by 0.02 eV on average (1%), and 0.19 at most. On ten metallic faces two more held layers moved CO's and O's energies by 0.06 eV on average (2%), and by 0.13 at most. ", "adsorption_energy_eV": {"r²SCAN+rVV10": -0.3, "rev-vdW-DF2": -0.19, "vdW-DF2": -0.21}, "agreement": "The 3 functionals agree on the sign. They span 0.11 eV, or 37% of r²SCAN+rVV10's value.", "in_r²SCAN+rVV10": {"geometry": {"about": "A bond here is a distance within 0.4 Å of the sum of two covalent radii, or 0.3 Å with H.", "binding": "No atom of it is within bonding distance of the surface, and it has no ordinary hydrogen bond.", "pair_that_comes_nearest_to_a_bond_ang": {"adsorbate F to surface Ir": 3.02}, "height_of_its_lowest_F_over_the_outermost_O_ang": 1.72, "its_most_changed_bonds_free_and_adsorbed_ang": {"C–F": [[1.324, 1.334], [1.324, 1.321], [1.324, 1.322], [1.324, 1.322]]}, "largest_move_in_the_slab_but_for_H_ang": {"O": 0.01}, "shortest_distance_to_its_periodic_images_ang": 8.68}, "parts_of_the_energy_eV": {"straining_the_slab": 0.0, "straining_the_adsorbate": 0.0, "joining_the_two_in_those_shapes": -0.3}, "rVV10's_term_within_the_whole_eV": -0.23, "bader_charges_e": {"net_on_the_adsorbate's_atoms": -0.02}, "dipole_of_the_free_adsorbate_debye": 0.0, "work_function_clean_and_covered_eV": [5.76, 5.62], "d_band_centre_of_the_clean_site_from_the_fermi_level_eV": {"Ir": -2.27}, "vibrations": {"about": "Harmonic and unscaled. The slab is fixed. Modes against the surface are rough, and those under 100 cm⁻¹ aren't listed.", "free_per_cm": [1242, 1238, 1238, 901, 623, 623, 623, 429, 429], "adsorbed_per_cm": [1248, 1235, 1194, 898, 622, 621, 620, 429, 429], "change_of_zero_point_energy_on_adsorption_eV": 0.01}, "structure": {"about": "In Å, from the slab's nearest atom, with z along the outward normal.", "cell_ang": [[10.844, 0.0, 0.0], [-5.422, 9.391, 0.0], [0.0, 0.0, 25.0]], "adsorbate": ["C -0.56 0.33 3.77", "F -0.63 1.63 3.52", "F -0.22 0.14 5.03", "F -1.72 -0.24 3.53", "F 0.37 -0.21 2.98"], "nearest_atoms_of_the_slab": ["Ir 0.00 0.00 0.00", "O -2.71 1.57 1.26", "O 2.71 1.56 1.27", "O 0.00 -3.12 1.27", "Ir -1.30 2.39 0.07", "Ir -2.71 -0.07 0.07", "Ir 2.71 -0.07 0.07", "Ir 1.41 -2.31 0.07", "Ir 1.29 2.39 0.07", "Ir -1.42 -2.31 0.07"]}}, "as_the_other_functionals_relaxed_it": {"rev-vdW-DF2": {"lattice_longer_by_percent": 0.6, "distance_from_its_F_to_Ir_ang": 3.26}, "vdW-DF2": {"lattice_longer_by_percent": 4.0, "distance_from_its_F_to_Ir_ang": 3.32}}, "orbital_levels_from_the_vacuum_eV": {"about": "An empty level within 1.2 eV of the vacuum is left out.", "r²SCAN+rVV10": {"free_adsorbate": {"highest_filled": -10.92}}}, "runs_below": "They are those on the slab with its adsorbate, and any that ran out of memory. The references' had like inputs, and are left out with their warnings. The first steps were stopped after six on purpose, which the DFT code can call a failure.", "run_times": ["relaxations with a learned potential, and not DFT (73 atoms): 21 s on one shared H100.", "search for poses with the learned potential PET-MAD-S 1.6.0 and D3 (73 atoms): 994 s on 16 vCPUs (Intel Xeon).", "r²SCAN+rVV10 first steps from several poses in the DFT code, 3 runs (73 atoms): 324 to 605 s each on 8 vCPUs (AMD EPYC).", "r²SCAN+rVV10 relaxation, 4 runs (73 atoms): 81 to 646 s each on 8 vCPUs (AMD EPYC, Intel Xeon).", "r²SCAN+rVV10 forces at displaced structures, for vibrations, in the DFT code (73 atoms): 2,880 s on 8 vCPUs (Intel Xeon).", "r²SCAN+rVV10 single point (73 atoms): 918 s on 8 vCPUs (Intel Xeon).", "rev-vdW-DF2 relaxation (73 atoms): 301 s on 8 vCPUs (AMD EPYC).", "rev-vdW-DF2 single point (73 atoms): 261 s on 8 vCPUs (Intel Xeon).", "vdW-DF2 relaxation (73 atoms): 1,407 s on 8 vCPUs (Intel Xeon).", "vdW-DF2 single point (73 atoms): 131 s on 8 vCPUs (AMD EPYC)."]}